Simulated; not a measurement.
{"formula": "PdSiS", "space_group": "Pca2_1", "property": "relaxed structure and formation energy", "method": {"name": "r²SCAN", "program": "dft", "known_error": "On compounds other than oxides and halides in our tests, it missed measured formation enthalpies by 0.06 eV per atom and volumes by 1.6% on average. Its competing phases and elements may have used any of our builds. Put on one zero, their energies agreed within 0.13 meV per atom in nine of ten, but about one magnetic run in fifty ended in another state."}, "notes": ["A learned potential took the relaxation's first steps, and DFT finished it. No distortion of lower symmetry was looked for, except any that an order of spins or orbitals brings, so the crystal may be unstable against one.", "The hull is built from a list of measured and predicted phases of these elements, in the same method. Most of those were relaxed by a learned potential and then loosely by DFT, which in a few left the potential's cell as it was.", "In our tests the cohesive energies of 22 transition metals missed by 0.4 eV per atom on average, and a compound carries its elements' errors in proportion.", "Our list of phases has no other structure of this formula, so none was compared."], "caution": "Some of these results are doubtful; see the notes after them.", "values": {"formation_energy_eV_per_atom": -0.567, "energy_above_hull_meV_per_atom": 154, "cohesive_energy_eV_per_atom": 4.47, "band_gap_eV": 0.61, "gap_is_direct": false, "least_direct_gap_eV": 1.02, "density_g_per_cm3": 5.61, "volume_Å3_per_atom": 16.44, "magnetic_order": "none", "dimensions_of_bonding": 3, "is_polar": true, "nearest_neighbours_Å": {"Si–S": 2.18, "Pd–Si": 2.38}, "neighbours": {"Pd": "3 Si (1 at 2.38, 1 at 2.40 and 1 at 2.41 Å) and 3 S (1 at 2.49, 1 at 2.50 and 1 at 2.52 Å)", "Si": "1 S at 2.18 Å and 3 Pd (1 at 2.38, 1 at 2.40 and 1 at 2.41 Å)", "S": "1 Si at 2.18 Å and 3 Pd (1 at 2.49, 1 at 2.50 and 1 at 2.52 Å) [SSiPd₃ tetrahedron, angles 99 to 115°]"}, "shortest_distances_of_other_pairs_Å": {"Si–Si": 3.3, "Pd–Pd": 3.98}, "lowest_mixture_of_other_formulas": [{"formula": "Pd2Si", "space_group": "P-62m", "share_of_atoms": 0.5, "formation_energy_eV_per_atom": -0.683, "structure_is_from": "the Materials Project"}, {"formula": "SiS2", "space_group": "Ibam", "share_of_atoms": 0.5, "formation_energy_eV_per_atom": -0.759, "structure_is_from": "the Materials Project"}], "energy_above_that_mixture_meV_per_atom": 154}, "structure": {"cell": {"a": 5.803, "b": 5.93, "c": 5.735}, "sites": [["Pd", "4a", 0.0128, 0.2396, 0], ["Si", "4a", 0.1024, 0.1325, 0.3948], ["S", "4a", 0.1123, 0.6414, 0.1029]], "relaxed_in": "r²SCAN", "before_relaxation": {"source": "a calculated one from the Alexandria database", "space_group": "Pca2_1", "cell": {"a": 5.83, "b": 5.947, "c": 5.767}, "sites": [["Pd", "4a", 0.0115, 0.2416, 0], ["Si", "4a", 0.1033, 0.1323, 0.3943], ["S", "4a", 0.1125, 0.6417, 0.1037]]}}, "notes_on_the_results": {"notes": ["With a gap as narrow as this crystal's, r²SCAN can put the wrong valley lowest, as it does in Ge.", "Through its 3 S, Pd shares corners with 6 Pd (Pd–S–Pd 114 to 115°). That count leaves out Si.", "The formation energy is relative to fcc Pd (ferromagnetic in r²SCAN, unlike the real metal; the moments lower that metal by about 10 meV per Pd atom), diamond Si and orthorhombic S₈.", "No moments survive from a start with parallel spins.", "The band gap is indirect, from the zone-boundary point k = (0.5, 0.5, 0) to a point near k = (0.37, 0.49, 0.34). The least direct gap lies at a point near k = (0.37, 0.5, 0.33). Here k is in the reciprocal axes of the conventional cell.", "At its size, the gap in r²SCAN is typically 20 to 40% too narrow, by our tests, and can be under half the real one."]}, "run_times": {"relaxation_and_ground_state": ["The learned potential PET-MAD, first guess at the structure, which DFT may not use (12 atoms): 11 s on 4 vCPUs (AMD EPYC).", "r²SCAN single point, 2 runs (12 atoms): 10 s (54 k-points, spin-polarised) and 20 s (200 k-points) on 4 vCPUs.", "r²SCAN relaxation (12 atoms, 54 k-points, 5 steps): 16 s on 4 vCPUs (Intel Xeon).", "r²SCAN single point with band energies (12 atoms, 108 k-points, bands at 144 k-points): 12 s on 16 vCPUs (AMD EPYC).", "r²SCAN single point with band energies, 2 runs (12 atoms, 108 k-points, bands at 39 k-points): 16 to 19 s each on 4 vCPUs (Intel Xeon).", "Together these used 9.3 vCPU-minutes."]}}